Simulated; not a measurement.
{"material": "amorphous Al₀.₆Y₀.₄O₁.₅ on 4H-SiC", "family": "amorphous insulators on GaN and silicon carbide", "design": {"channel": "4H-SiC", "host": "Al", "guest": "Y", "share": 0.4, "nitrogen": 0}, "what": "one periodic stack of amorphous Al₀.₆Y₀.₄O₁.₅ and 4H-SiC(0001), with two interfaces", "formula": "Al25Y17C120H24O75Si120", "method": "Quenched from the melt with the learned potential PET-MAD, and partly relaxed in r²SCAN with the channel's inner planes held. The barriers use this stack's line-up, HSE06 edges for the channel, and dielectric-dependent PBE0 edges for the vibrating glass. The channel is two mirrored halves, whose backs are capped with hydrogen and face each other across a gap.", "check_against_measurements": {"summary": "Barriers for holes were compared with 18 photoemission values from three groups, mostly of simple oxides on GaN. A change of insulator within one group's values was 0.63 eV off, against 1.03 eV for predicting no change, but among the metal oxides alone it was hardly better than predicting no change. Barriers for electrons failed the same check (1.6 eV off, no better than no change), and oxynitrides, the interface's own dipole and the other properties are unchecked.", "properties": {"barrier for holes": {"bar": "missed, with an error in a change of 0.63 eV, where 0.5 was allowed and predicting no change gives 1.03", "least_change_taken_as_resolved": "0.65 eV"}}, "failed": {"barrier for electrons": "an error in a change of 1.63 eV, against a bar of 0.50 and 1.60 for predicting no change"}}, "known_limit": "Against 12 measured cases on GaN and SiC, ten of this method's conduction edges were within about 0.8 eV, as often high as low. MgO's was about 3 eV too low, and that of an oxide of Al and Ti 1.5 eV too high. So a change in the barrier for electrons between insulators was no better than predicting none.", "caveats": ["By our own rule, a cell is partly crystallised if its cations' strongest Bragg peak is over half a perfect crystal's. Glassy ones have 0.15 to 0.4 of it, and some lie between.", "The hybrid's gaps of these glasses can miss those of real films by about 2 eV either way. Silica's is 9.9 eV against a measured 8.9 (Afanas'ev and Stesmans, 2000), and MgO's barriers on GaN are 2.3 eV for holes and 0.1 for electrons, against a measured 1.2 and 2.8 (Supardan and colleagues, 2019)."], "against_photoemission": "This very pair wasn't compared. In the check's Al₂O₃ on 4H-SiC, the insulator's conduction edge over the channel's valence edge is 0.82 eV below one group's measured value, and the barrier for holes is 0.71 eV above one group's measured value. This design may miss by another amount.", "quench_ps": 13.8, "partly_crystallised": false, "strongest_bragg_peak_of_the_cations": 0.203, "barriers_ev": {"electrons": 1.033, "holes": 2.465}, "r2scan_gap_at_one_k_point_ev": 2.742, "largest_force_left_ev_angstrom": 0.389, "structure_from_learned_potential": {"lattice_angstrom": [[9.228, 5.328, 0.0], [-9.228, 5.328, 0.0], [0.0, 0.0, 46.008]], "sites_fractional": [["Si", 0.0025, 0.5042, 0.5964], ["Si", 0.1622, 0.8326, 0.5972], ["Si", 0.0023, 0.0053, 0.5951], ["Si", 0.1693, 0.3419, 0.5955], ["Si", 0.341, 0.6758, 0.597], ["Si", 0.3352, 0.1699, 0.5947], ["Si", 0.4978, 0.5045, 0.5958], ["Si", 0.6737, 0.8402, 0.5959], ["Si", 0.5011, 0.0039, 0.595], ["Si", 0.6691, 0.3375, 0.5941], ["Si", 0.8277, 0.6681, 0.595], ["Si", 0.834, 0.1672, 0.5949], ["C", 0.1697, 0.67, 0.5832], ["C", 0.3312, 0.9999, 0.5827], ["C", 0.1698, 0.173, 0.5823], ["C", 0.3342, 0.5067, 0.5819], ["C", 0.5052, 0.84, 0.5826], ["C", 0.5012, 0.3375, 0.5818], ["C", 0.6639, 0.6697, 0.5815], ["C", 0.8367, 0.0035, 0.5811], ["C", 0.667, 0.1693, 0.5815], ["C", 0.836, 0.5039, 0.5823], ["C", 0.9986, 0.8351, 0.5824], ["C", 0.0005, 0.3373, 0.5823], ["Si", 0.1672, 0.667, 0.5415], ["Si", 0.3325, 0.9994, 0.5411], ["Si", 0.1672, 0.1679, 0.5409], ["Si", 0.3334, 0.5015, 0.541], ["Si", 0.5009, 0.8342, 0.5411], ["Si", 0.5, 0.3342, 0.5407], ["Si", 0.6659, 0.6673, 0.5408], ["Si", 0.8337, 0.0002, 0.5406], ["Si", 0.6665, 0.1668, 0.5406], ["Si", 0.8341, 0.5007, 0.5409], ["Si", 0.9997, 0.8335, 0.5412], ["Si", 0.0002, 0.3343, 0.541], ["C", 0.1667, 0.5, 0.5273], ["C", 0.3333, 0.8333, 0.5273], ["C", 0.1667, 1.0, 0.5273], ["C", 0.3333, 0.3333, 0.5273], ["C", 0.5, 0.6667, 0.5273], ["C", 0.5, 0.1667, 0.5273], ["C", 0.6667, 0.5, 0.5273], ["C", 0.8333, 0.8333, 0.5273], ["C", 0.6667, 1.0, 0.5273], ["C", 0.8333, 0.3333, 0.5273], ["C", 0.0, 0.6667, 0.5273], ["C", 0.0, 0.1667, 0.5273], ["Si", 0.1667, 0.5, 0.4862], ["Si", 0.3333, 0.8333, 0.4862], ["Si", 0.1667, 1.0, 0.4862], ["Si", 0.3333, 0.3333, 0.4862], ["Si", 0.5, 0.6667, 0.4862], ["Si", 0.5, 0.1667, 0.4862], ["Si", 0.6667, 0.5, 0.4862], ["Si", 0.8333, 0.8333, 0.4862], ["Si", 0.6667, 1.0, 0.4862], ["Si", 0.8333, 0.3333, 0.4862], ["Si", 0.0, 0.6667, 0.4862], ["Si", 0.0, 0.1667, 0.4862], ["C", 0.1667, 0.6667, 0.4725], ["C", 0.3333, 0.0, 0.4725], ["C", 0.1667, 0.1667, 0.4725], ["C", 0.3333, 0.5, 0.4725], ["C", 0.5, 0.8333, 0.4725], ["C", 0.5, 0.3333, 0.4725], ["C", 0.6667, 0.6667, 0.4725], ["C", 0.8333, 0.0, 0.4725], ["C", 0.6667, 0.1667, 0.4725], ["C", 0.8333, 0.5, 0.4725], ["C", 0.0, 0.8333, 0.4725], ["C", 0.0, 0.3333, 0.4725], ["Si", 0.1667, 0.6667, 0.4314], ["Si", 0.3333, 0.0, 0.4314], ["Si", 0.1667, 0.1667, 0.4314], ["Si", 0.3333, 0.5, 0.4314], ["Si", 0.5, 0.8333, 0.4314], ["Si", 0.5, 0.3333, 0.4314], ["Si", 0.6667, 0.6667, 0.4314], ["Si", 0.8333, 0.0, 0.4314], ["Si", 0.6667, 0.1667, 0.4314], ["Si", 0.8333, 0.5, 0.4314], ["Si", 0.0, 0.8333, 0.4314], ["Si", 0.0, 0.3333, 0.4314], ["C", 1.0, 0.5, 0.4179], ["C", 0.1667, 0.8333, 0.4179], ["C", 0.0, 0.0, 0.4179], ["C", 0.1667, 0.3333, 0.4179], ["C", 0.3333, 0.6667, 0.4179], ["C", 0.3333, 0.1667, 0.4179], ["C", 0.5, 0.5, 0.4179], ["C", 0.6667, 0.8333, 0.4179], ["C", 0.5, 1.0, 0.4179], ["C", 0.6667, 0.3333, 0.4179], ["C", 0.8333, 0.6667, 0.4179], ["C", 0.8333, 0.1667, 0.4179], ["Si", 1.0, 0.5, 0.3767], ["Si", 0.1667, 0.8333, 0.3767], ["Si", 0.0, 0.0, 0.3767], ["Si", 0.1667, 0.3333, 0.3767], ["Si", 0.3333, 0.6667, 0.3767], ["Si", 0.3333, 0.1667, 0.3767], ["Si", 0.5, 0.5, 0.3767], ["Si", 0.6667, 0.8333, 0.3767], ["Si", 0.5, 1.0, 0.3767], ["Si", 0.6667, 0.3333, 0.3767], ["Si", 0.8333, 0.6667, 0.3767], ["Si", 0.8333, 0.1667, 0.3767], ["C", 0.1667, 0.6667, 0.363], ["C", 0.3333, 0.0, 0.363], ["C", 0.1667, 0.1667, 0.363], ["C", 0.3333, 0.5, 0.363], ["C", 0.5, 0.8333, 0.363], ["C", 0.5, 0.3333, 0.363], ["C", 0.6667, 0.6667, 0.363], ["C", 0.8333, 0.0, 0.363], ["C", 0.6667, 0.1667, 0.363], ["C", 0.8333, 0.5, 0.363], ["C", 0.0, 0.8333, 0.363], ["C", 0.0, 0.3333, 0.363], ["H", 0.1667, 0.6667, 0.3398], ["H", 0.3333, 0.0, 0.3398], ["H", 0.1667, 0.1667, 0.3398], ["H", 0.3333, 0.5, 0.3398], ["H", 0.5, 0.8333, 0.3398], ["H", 0.5, 0.3333, 0.3398], ["H", 0.6667, 0.6667, 0.3398], ["H", 0.8333, 0.0, 0.3398], ["H", 0.6667, 0.1667, 0.3398], ["H", 0.8333, 0.5, 0.3398], ["H", 0.0, 0.8333, 0.3398], ["H", 0.0, 0.3333, 0.3398], ["Si", 0.9981, 0.4979, 0.0024], ["Si", 0.1673, 0.8291, 0.9979], ["Si", 0.0066, 0.002, 0.9977], ["Si", 0.16, 0.3293, 0.9986], ["Si", 0.3329, 0.6683, 0.9987], ["Si", 0.3344, 0.1702, 0.0013], ["Si", 0.5027, 0.505, 0.0006], ["Si", 0.6717, 0.8406, 0.0004], ["Si", 0.5038, 0.0016, 0.9989], ["Si", 0.6628, 0.3359, 0.998], ["Si", 0.8363, 0.6698, 0.9998], ["Si", 0.8319, 0.1686, 0.0029], ["C", 0.1672, 0.6662, 0.0141], ["C", 0.3343, 0.9995, 0.0119], ["C", 0.1672, 0.1683, 0.0137], ["C", 0.3314, 0.4997, 0.0118], ["C", 0.5011, 0.8345, 0.0129], ["C", 0.5008, 0.3376, 0.0142], ["C", 0.6683, 0.6717, 0.0137], ["C", 0.8378, 0.0027, 0.0135], ["C", 0.6637, 0.1692, 0.0135], ["C", 0.8306, 0.4997, 0.0132], ["C", 0.004, 0.8347, 0.0128], ["C", 0.9991, 0.3327, 0.0152], ["Si", 0.1669, 0.6671, 0.0547], ["Si", 0.3332, 0.9993, 0.054], ["Si", 0.1664, 0.1669, 0.0545], ["Si", 0.3326, 0.4996, 0.054], ["Si", 0.5, 0.8334, 0.0544], ["Si", 0.5004, 0.3343, 0.0549], ["Si", 0.6669, 0.6677, 0.0548], ["Si", 0.8346, 1.0, 0.0547], ["Si", 0.6654, 0.1673, 0.0547], ["Si", 0.8323, 0.4997, 0.0545], ["Si", 0.0012, 0.8338, 0.054], ["Si", 0.0003, 0.3331, 0.0555], ["C", 0.1667, 0.5, 0.0683], ["C", 0.3333, 0.8333, 0.0683], ["C", 0.1667, 1.0, 0.0683], ["C", 0.3333, 0.3333, 0.0683], ["C", 0.5, 0.6667, 0.0683], ["C", 0.5, 0.1667, 0.0683], ["C", 0.6667, 0.5, 0.0683], ["C", 0.8333, 0.8333, 0.0683], ["C", 0.6667, 1.0, 0.0683], ["C", 0.8333, 0.3333, 0.0683], ["C", 0.0, 0.6667, 0.0683], ["C", 0.0, 0.1667, 0.0683], ["Si", 0.1667, 0.5, 0.1095], ["Si", 0.3333, 0.8333, 0.1095], ["Si", 0.1667, 1.0, 0.1095], ["Si", 0.3333, 0.3333, 0.1095], ["Si", 0.5, 0.6667, 0.1095], ["Si", 0.5, 0.1667, 0.1095], ["Si", 0.6667, 0.5, 0.1095], ["Si", 0.8333, 0.8333, 0.1095], ["Si", 0.6667, 1.0, 0.1095], ["Si", 0.8333, 0.3333, 0.1095], ["Si", 0.0, 0.6667, 0.1095], ["Si", 0.0, 0.1667, 0.1095], ["C", 0.1667, 0.6667, 0.1232], ["C", 0.3333, 0.0, 0.1232], ["C", 0.1667, 0.1667, 0.1232], ["C", 0.3333, 0.5, 0.1232], ["C", 0.5, 0.8333, 0.1232], ["C", 0.5, 0.3333, 0.1232], ["C", 0.6667, 0.6667, 0.1232], ["C", 0.8333, 0.0, 0.1232], ["C", 0.6667, 0.1667, 0.1232], ["C", 0.8333, 0.5, 0.1232], ["C", 0.0, 0.8333, 0.1232], ["C", 0.0, 0.3333, 0.1232], ["Si", 0.1667, 0.6667, 0.1642], ["Si", 0.3333, 0.0, 0.1642], ["Si", 0.1667, 0.1667, 0.1642], ["Si", 0.3333, 0.5, 0.1642], ["Si", 0.5, 0.8333, 0.1642], ["Si", 0.5, 0.3333, 0.1642], ["Si", 0.6667, 0.6667, 0.1642], ["Si", 0.8333, 0.0, 0.1642], ["Si", 0.6667, 0.1667, 0.1642], ["Si", 0.8333, 0.5, 0.1642], ["Si", 0.0, 0.8333, 0.1642], ["Si", 0.0, 0.3333, 0.1642], ["C", 1.0, 0.5, 0.1777], ["C", 0.1667, 0.8333, 0.1777], ["C", 0.0, 0.0, 0.1777], ["C", 0.1667, 0.3333, 0.1777], ["C", 0.3333, 0.6667, 0.1777], ["C", 0.3333, 0.1667, 0.1777], ["C", 0.5, 0.5, 0.1777], ["C", 0.6667, 0.8333, 0.1777], ["C", 0.5, 1.0, 0.1777], ["C", 0.6667, 0.3333, 0.1777], ["C", 0.8333, 0.6667, 0.1777], ["C", 0.8333, 0.1667, 0.1777], ["Si", 1.0, 0.5, 0.2189], ["Si", 0.1667, 0.8333, 0.2189], ["Si", 0.0, 0.0, 0.2189], ["Si", 0.1667, 0.3333, 0.2189], ["Si", 0.3333, 0.6667, 0.2189], ["Si", 0.3333, 0.1667, 0.2189], ["Si", 0.5, 0.5, 0.2189], ["Si", 0.6667, 0.8333, 0.2189], ["Si", 0.5, 1.0, 0.2189], ["Si", 0.6667, 0.3333, 0.2189], ["Si", 0.8333, 0.6667, 0.2189], ["Si", 0.8333, 0.1667, 0.2189], ["C", 0.1667, 0.6667, 0.2326], ["C", 0.3333, 0.0, 0.2326], ["C", 0.1667, 0.1667, 0.2326], ["C", 0.3333, 0.5, 0.2326], ["C", 0.5, 0.8333, 0.2326], ["C", 0.5, 0.3333, 0.2326], ["C", 0.6667, 0.6667, 0.2326], ["C", 0.8333, 0.0, 0.2326], ["C", 0.6667, 0.1667, 0.2326], ["C", 0.8333, 0.5, 0.2326], ["C", 0.0, 0.8333, 0.2326], ["C", 0.0, 0.3333, 0.2326], ["H", 0.1667, 0.6667, 0.2559], ["H", 0.3333, 0.0, 0.2559], ["H", 0.1667, 0.1667, 0.2559], ["H", 0.3333, 0.5, 0.2559], ["H", 0.5, 0.8333, 0.2559], ["H", 0.5, 0.3333, 0.2559], ["H", 0.6667, 0.6667, 0.2559], ["H", 0.8333, 0.0, 0.2559], ["H", 0.6667, 0.1667, 0.2559], ["H", 0.8333, 0.5, 0.2559], ["H", 0.0, 0.8333, 0.2559], ["H", 0.0, 0.3333, 0.2559], ["O", 0.5729, 0.8654, 0.8436], ["Al", 0.6544, 0.8592, 0.8115], ["Y", 0.5586, 0.7173, 0.8816], ["O", 0.3281, 0.6629, 0.779], ["Al", 0.9797, 0.313, 0.9451], ["O", 0.2444, 0.7336, 0.9146], ["O", 0.5238, 0.5151, 0.9639], ["Al", 0.1525, 0.6514, 0.7815], ["O", 0.3632, 0.6941, 0.6325], ["O", 0.1914, 0.6617, 0.6825], ["O", 0.1773, 0.1124, 0.8728], ["O", 0.0606, 0.0386, 0.751], ["Al", 0.5262, 0.5182, 0.8221], ["O", 0.1766, 0.809, 0.9624], ["Y", 0.1927, 0.0777, 0.9295], ["O", 0.7063, 0.0959, 0.6869], ["O", 0.8834, 0.5703, 0.8232], ["Al", 0.77, 0.5909, 0.7991], ["Y", 0.0426, 0.3613, 0.732], ["O", 0.8291, 0.1622, 0.6298], ["O", 0.1552, 0.1092, 0.8038], ["O", 0.3233, 0.5615, 0.8838], ["Al", 0.7225, 0.1906, 0.7196], ["Y", 0.2521, 0.0389, 0.8354], ["O", 0.0631, 0.0148, 0.6871], ["O", 0.0538, 0.8705, 0.9019], ["Y", 0.5674, 0.8932, 0.6635], ["Al", 0.4725, 0.7836, 0.7557], ["O", 0.6607, 0.3303, 0.6304], ["O", 0.3711, 0.215, 0.7614], ["O", 0.8375, 0.1579, 0.7438], ["Al", 0.4016, 0.8872, 0.9337], ["O", 0.5402, 0.2467, 0.6798], ["O", 0.3427, 0.443, 0.8168], ["O", 0.8442, 0.8036, 0.7142], ["O", 0.0909, 0.3379, 0.6869], ["Y", 0.311, 0.5249, 0.6654], ["O", 0.1437, 0.7843, 0.8019], ["O", 0.7648, 0.1944, 0.8637], ["O", 0.2419, 0.8541, 0.8581], ["O", 0.0037, 0.5089, 0.6332], ["Al", 0.0684, 0.6688, 0.6564], ["O", 0.0587, 0.5774, 0.8611], ["O", 0.9157, 0.646, 0.6764], ["O", 0.8041, 0.6594, 0.63], ["O", 0.197, 0.348, 0.7625], ["O", 0.6016, 0.4336, 0.8], ["Al", 0.0606, 0.7153, 0.8382], ["Al", 0.8956, 0.1631, 0.8812], ["O", 0.5604, 0.6935, 0.7457], ["Al", 0.9997, 0.9445, 0.8732], ["O", 0.3862, 0.3057, 0.9153], ["O", 0.0585, 0.3242, 0.8689], ["Al", 0.6542, 0.688, 0.7169], ["Al", 0.2028, 0.1878, 0.7698], ["Y", 0.3149, 0.36, 0.8745], ["O", 0.5669, 0.9243, 0.9128], ["O", 0.1036, 0.6004, 0.7434], ["Y", 0.9664, 0.9019, 0.7923], ["Y", 0.6316, 0.4899, 0.6625], ["O", 0.3465, 0.1873, 0.9659], ["Al", 0.0295, 0.9328, 0.7205], ["Al", 0.7682, 0.0927, 0.7785], ["O", 0.8238, 0.1711, 0.9673], ["Al", 0.2196, 0.7472, 0.7172], ["O", 0.6923, 0.8557, 0.6315], ["Al", 0.2021, 0.8478, 0.8948], ["Al", 0.4887, 0.3431, 0.9472], ["O", 0.6383, 0.3352, 0.9628], ["Al", 0.5056, 0.1739, 0.6458], ["Y", 0.8946, 0.308, 0.664], ["O", 0.1739, 0.3535, 0.6312], ["O", 0.5028, 0.0177, 0.6319], ["Y", 0.1841, 0.1913, 0.6602], ["O", 0.7645, 0.2339, 0.7969], ["O", 0.8656, 0.6828, 0.7686], ["O", 0.1136, 0.828, 0.7217], ["O", 0.011, 0.0137, 0.6306], ["O", 0.6837, 0.8506, 0.9633], ["O", 0.0014, 0.4863, 0.967], ["Al", 0.2483, 0.4766, 0.7912], ["O", 0.8675, 0.9899, 0.8741], ["O", 0.0256, 0.009, 0.963], ["Y", 0.8921, 0.6041, 0.7244], ["O", 0.0852, 0.478, 0.7987], ["O", 0.5342, 0.5165, 0.8593], ["O", 0.5242, 0.9955, 0.9627], ["O", 0.655, 0.5196, 0.7134], ["O", 0.0714, 0.4639, 0.9204], ["O", 0.3535, 0.0018, 0.9119], ["Y", 0.5524, 0.2154, 0.7878], ["Y", 0.4726, 0.3, 0.7201], ["O", 0.4014, 0.8273, 0.7254], ["O", 0.3718, 0.3719, 0.6847], ["O", 0.4862, 0.5007, 0.6312], ["O", 0.1443, 0.8175, 0.6327], ["O", 0.8675, 0.1599, 0.9192], ["O", 0.8589, 0.3751, 0.7098], ["O", 0.3248, 0.6761, 0.963], ["O", 0.5967, 0.7081, 0.6814], ["O", 0.8254, 0.6741, 0.965], ["O", 0.1297, 0.3157, 0.9637], ["Al", 0.6862, 0.6875, 0.9489], ["O", 0.4787, 0.1277, 0.8316], ["Y", 0.9096, 0.377, 0.8334], ["Y", 0.5424, 0.0291, 0.8662], ["Al", 0.1393, 0.5091, 0.885], ["O", 0.6737, 0.6867, 0.9129], ["O", 0.8313, 0.9978, 0.8003], ["O", 0.0037, 0.8549, 0.8404], ["Y", 0.8735, 0.8397, 0.6615], ["Al", 0.151, 0.624, 0.9455], ["O", 0.5967, 0.2041, 0.7407], ["Al", 0.707, 0.021, 0.9415], ["O", 0.3473, 0.1678, 0.6311], ["O", 0.6748, 0.6987, 0.8106], ["O", 0.5885, 0.9266, 0.7803]]}, "structure_after_r2scan": {"lattice_angstrom": [[9.228, 5.328, 0.0], [-9.228, 5.328, 0.0], [0.0, 0.0, 46.008]], "sites_fractional": [["Si", 0.0007, 0.4968, 0.5964], ["Si", 0.1569, 0.825, 0.5981], ["Si", 0.0013, 0.0018, 0.5951], ["Si", 0.1682, 0.3366, 0.596], ["Si", 0.3392, 0.6708, 0.5971], ["Si", 0.333, 0.1652, 0.5951], ["Si", 0.4961, 0.4994, 0.5959], ["Si", 0.6749, 0.8341, 0.5958], ["Si", 0.4985, 0.9986, 0.5949], ["Si", 0.6667, 0.3317, 0.594], ["Si", 0.8247, 0.6598, 0.5948], ["Si", 0.8311, 0.1621, 0.5954], ["C", 0.1677, 0.6656, 0.5836], ["C", 0.3277, 0.9941, 0.5832], ["C", 0.1687, 0.1687, 0.5823], ["C", 0.3327, 0.5023, 0.5821], ["C", 0.505, 0.8354, 0.5829], ["C", 0.4994, 0.3329, 0.5819], ["C", 0.6627, 0.664, 0.5813], ["C", 0.8358, 0.0001, 0.5812], ["C", 0.6649, 0.1646, 0.5814], ["C", 0.8346, 0.4978, 0.5822], ["C", 0.9959, 0.8302, 0.5827], ["C", 0.9989, 0.3313, 0.5825], ["Si", 0.1669, 0.6664, 0.5417], ["Si", 0.3316, 0.9982, 0.5413], ["Si", 0.1672, 0.1673, 0.541], ["Si", 0.3331, 0.5007, 0.5411], ["Si", 0.5011, 0.8336, 0.5412], ["Si", 0.4997, 0.3334, 0.5409], ["Si", 0.6656, 0.6663, 0.5407], ["Si", 0.8337, 0.9998, 0.5407], ["Si", 0.6663, 0.1661, 0.5406], ["Si", 0.8338, 0.4995, 0.5409], ["Si", 0.9993, 0.8326, 0.5413], ["Si", 0.9999, 0.3331, 0.5412], ["C", 0.1667, 0.5, 0.5273], ["C", 0.3333, 0.8333, 0.5273], ["C", 0.1667, 1.0, 0.5273], ["C", 0.3333, 0.3333, 0.5273], ["C", 0.5, 0.6667, 0.5273], ["C", 0.5, 0.1667, 0.5273], ["C", 0.6667, 0.5, 0.5273], ["C", 0.8333, 0.8333, 0.5273], ["C", 0.6667, 1.0, 0.5273], ["C", 0.8333, 0.3333, 0.5273], ["C", 0.0, 0.6667, 0.5273], ["C", 0.0, 0.1667, 0.5273], ["Si", 0.1667, 0.5, 0.4862], ["Si", 0.3333, 0.8333, 0.4862], ["Si", 0.1667, 1.0, 0.4862], ["Si", 0.3333, 0.3333, 0.4862], ["Si", 0.5, 0.6667, 0.4862], ["Si", 0.5, 0.1667, 0.4862], ["Si", 0.6667, 0.5, 0.4862], ["Si", 0.8333, 0.8333, 0.4862], ["Si", 0.6667, 1.0, 0.4862], ["Si", 0.8333, 0.3333, 0.4862], ["Si", 0.0, 0.6667, 0.4862], ["Si", 0.0, 0.1667, 0.4862], ["C", 0.1667, 0.6667, 0.4725], ["C", 0.3333, 0.0, 0.4725], ["C", 0.1667, 0.1667, 0.4725], ["C", 0.3333, 0.5, 0.4725], ["C", 0.5, 0.8333, 0.4725], ["C", 0.5, 0.3333, 0.4725], ["C", 0.6667, 0.6667, 0.4725], ["C", 0.8333, 0.0, 0.4725], ["C", 0.6667, 0.1667, 0.4725], ["C", 0.8333, 0.5, 0.4725], ["C", 0.0, 0.8333, 0.4725], ["C", 0.0, 0.3333, 0.4725], ["Si", 0.1667, 0.6667, 0.4314], ["Si", 0.3333, 0.0, 0.4314], ["Si", 0.1667, 0.1667, 0.4314], ["Si", 0.3333, 0.5, 0.4314], ["Si", 0.5, 0.8333, 0.4314], ["Si", 0.5, 0.3333, 0.4314], ["Si", 0.6667, 0.6667, 0.4314], ["Si", 0.8333, 0.0, 0.4314], ["Si", 0.6667, 0.1667, 0.4314], ["Si", 0.8333, 0.5, 0.4314], ["Si", 0.0, 0.8333, 0.4314], ["Si", 0.0, 0.3333, 0.4314], ["C", 1.0, 0.5, 0.4179], ["C", 0.1667, 0.8333, 0.4179], ["C", 0.0, 0.0, 0.4179], ["C", 0.1667, 0.3333, 0.4179], ["C", 0.3333, 0.6667, 0.4179], ["C", 0.3333, 0.1667, 0.4179], ["C", 0.5, 0.5, 0.4179], ["C", 0.6667, 0.8333, 0.4179], ["C", 0.5, 1.0, 0.4179], ["C", 0.6667, 0.3333, 0.4179], ["C", 0.8333, 0.6667, 0.4179], ["C", 0.8333, 0.1667, 0.4179], ["Si", 1.0, 0.5, 0.3767], ["Si", 0.1667, 0.8333, 0.3767], ["Si", 0.0, 0.0, 0.3767], ["Si", 0.1667, 0.3333, 0.3767], ["Si", 0.3333, 0.6667, 0.3767], ["Si", 0.3333, 0.1667, 0.3767], ["Si", 0.5, 0.5, 0.3767], ["Si", 0.6667, 0.8333, 0.3767], ["Si", 0.5, 1.0, 0.3767], ["Si", 0.6667, 0.3333, 0.3767], ["Si", 0.8333, 0.6667, 0.3767], ["Si", 0.8333, 0.1667, 0.3767], ["C", 0.1667, 0.6667, 0.363], ["C", 0.3333, 0.0, 0.363], ["C", 0.1667, 0.1667, 0.363], ["C", 0.3333, 0.5, 0.363], ["C", 0.5, 0.8333, 0.363], ["C", 0.5, 0.3333, 0.363], ["C", 0.6667, 0.6667, 0.363], ["C", 0.8333, 0.0, 0.363], ["C", 0.6667, 0.1667, 0.363], ["C", 0.8333, 0.5, 0.363], ["C", 0.0, 0.8333, 0.363], ["C", 0.0, 0.3333, 0.363], ["H", 0.1667, 0.6667, 0.3398], ["H", 0.3333, 0.0, 0.3398], ["H", 0.1667, 0.1667, 0.3398], ["H", 0.3333, 0.5, 0.3398], ["H", 0.5, 0.8333, 0.3398], ["H", 0.5, 0.3333, 0.3398], ["H", 0.6667, 0.6667, 0.3398], ["H", 0.8333, 0.0, 0.3398], ["H", 0.6667, 0.1667, 0.3398], ["H", 0.8333, 0.5, 0.3398], ["H", 0.0, 0.8333, 0.3398], ["H", 0.0, 0.3333, 0.3398], ["Si", 0.9983, 0.5032, 0.0006], ["Si", 0.1745, 0.8383, 0.9977], ["Si", 0.0041, 0.008, 0.9971], ["Si", 0.162, 0.3349, 0.0002], ["Si", 0.3322, 0.6679, 0.0], ["Si", 0.3338, 0.1693, 0.002], ["Si", 0.5004, 0.5007, 0.0011], ["Si", 0.6687, 0.8348, 0.001], ["Si", 0.5028, 0.9998, 0.999], ["Si", 0.6617, 0.3348, 0.9978], ["Si", 0.8366, 0.6699, 0.9994], ["Si", 0.8296, 0.167, 0.0019], ["C", 0.1679, 0.6702, 0.0137], ["C", 0.3375, 0.0026, 0.0132], ["C", 0.1662, 0.1701, 0.0136], ["C", 0.3324, 0.501, 0.0128], ["C", 0.5006, 0.8334, 0.0133], ["C", 0.4998, 0.3358, 0.0145], ["C", 0.6672, 0.6683, 0.0138], ["C", 0.835, 0.0012, 0.0134], ["C", 0.664, 0.1687, 0.013], ["C", 0.8303, 0.5002, 0.0129], ["C", 0.0054, 0.8392, 0.0112], ["C", 0.997, 0.3342, 0.0144], ["Si", 0.1668, 0.6678, 0.0545], ["Si", 0.3343, 0.9999, 0.0544], ["Si", 0.1659, 0.167, 0.0546], ["Si", 0.3329, 0.4998, 0.0545], ["Si", 0.4998, 0.8332, 0.0546], ["Si", 0.5004, 0.334, 0.055], ["Si", 0.6667, 0.6668, 0.0548], ["Si", 0.8342, 0.9998, 0.0546], ["Si", 0.6655, 0.1673, 0.0544], ["Si", 0.8323, 0.4995, 0.0542], ["Si", 0.0017, 0.8347, 0.0535], ["Si", 0.9993, 0.3332, 0.055], ["C", 0.1667, 0.5, 0.0683], ["C", 0.3333, 0.8333, 0.0683], ["C", 0.1667, 1.0, 0.0683], ["C", 0.3333, 0.3333, 0.0683], ["C", 0.5, 0.6667, 0.0683], ["C", 0.5, 0.1667, 0.0683], ["C", 0.6667, 0.5, 0.0683], ["C", 0.8333, 0.8333, 0.0683], ["C", 0.6667, 1.0, 0.0683], ["C", 0.8333, 0.3333, 0.0683], ["C", 0.0, 0.6667, 0.0683], ["C", 0.0, 0.1667, 0.0683], ["Si", 0.1667, 0.5, 0.1095], ["Si", 0.3333, 0.8333, 0.1095], ["Si", 0.1667, 1.0, 0.1095], ["Si", 0.3333, 0.3333, 0.1095], ["Si", 0.5, 0.6667, 0.1095], ["Si", 0.5, 0.1667, 0.1095], ["Si", 0.6667, 0.5, 0.1095], ["Si", 0.8333, 0.8333, 0.1095], ["Si", 0.6667, 1.0, 0.1095], ["Si", 0.8333, 0.3333, 0.1095], ["Si", 0.0, 0.6667, 0.1095], ["Si", 0.0, 0.1667, 0.1095], ["C", 0.1667, 0.6667, 0.1232], ["C", 0.3333, 0.0, 0.1232], ["C", 0.1667, 0.1667, 0.1232], ["C", 0.3333, 0.5, 0.1232], ["C", 0.5, 0.8333, 0.1232], ["C", 0.5, 0.3333, 0.1232], ["C", 0.6667, 0.6667, 0.1232], ["C", 0.8333, 0.0, 0.1232], ["C", 0.6667, 0.1667, 0.1232], ["C", 0.8333, 0.5, 0.1232], ["C", 0.0, 0.8333, 0.1232], ["C", 0.0, 0.3333, 0.1232], ["Si", 0.1667, 0.6667, 0.1642], ["Si", 0.3333, 0.0, 0.1642], ["Si", 0.1667, 0.1667, 0.1642], ["Si", 0.3333, 0.5, 0.1642], ["Si", 0.5, 0.8333, 0.1642], ["Si", 0.5, 0.3333, 0.1642], ["Si", 0.6667, 0.6667, 0.1642], ["Si", 0.8333, 0.0, 0.1642], ["Si", 0.6667, 0.1667, 0.1642], ["Si", 0.8333, 0.5, 0.1642], ["Si", 0.0, 0.8333, 0.1642], ["Si", 0.0, 0.3333, 0.1642], ["C", 1.0, 0.5, 0.1777], ["C", 0.1667, 0.8333, 0.1777], ["C", 0.0, 0.0, 0.1777], ["C", 0.1667, 0.3333, 0.1777], ["C", 0.3333, 0.6667, 0.1777], ["C", 0.3333, 0.1667, 0.1777], ["C", 0.5, 0.5, 0.1777], ["C", 0.6667, 0.8333, 0.1777], ["C", 0.5, 1.0, 0.1777], ["C", 0.6667, 0.3333, 0.1777], ["C", 0.8333, 0.6667, 0.1777], ["C", 0.8333, 0.1667, 0.1777], ["Si", 1.0, 0.5, 0.2189], ["Si", 0.1667, 0.8333, 0.2189], ["Si", 0.0, 0.0, 0.2189], ["Si", 0.1667, 0.3333, 0.2189], ["Si", 0.3333, 0.6667, 0.2189], ["Si", 0.3333, 0.1667, 0.2189], ["Si", 0.5, 0.5, 0.2189], ["Si", 0.6667, 0.8333, 0.2189], ["Si", 0.5, 1.0, 0.2189], ["Si", 0.6667, 0.3333, 0.2189], ["Si", 0.8333, 0.6667, 0.2189], ["Si", 0.8333, 0.1667, 0.2189], ["C", 0.1667, 0.6667, 0.2326], ["C", 0.3333, 0.0, 0.2326], ["C", 0.1667, 0.1667, 0.2326], ["C", 0.3333, 0.5, 0.2326], ["C", 0.5, 0.8333, 0.2326], ["C", 0.5, 0.3333, 0.2326], ["C", 0.6667, 0.6667, 0.2326], ["C", 0.8333, 0.0, 0.2326], ["C", 0.6667, 0.1667, 0.2326], ["C", 0.8333, 0.5, 0.2326], ["C", 0.0, 0.8333, 0.2326], ["C", 0.0, 0.3333, 0.2326], ["H", 0.1667, 0.6667, 0.2559], ["H", 0.3333, 0.0, 0.2559], ["H", 0.1667, 0.1667, 0.2559], ["H", 0.3333, 0.5, 0.2559], ["H", 0.5, 0.8333, 0.2559], ["H", 0.5, 0.3333, 0.2559], ["H", 0.6667, 0.6667, 0.2559], ["H", 0.8333, 0.0, 0.2559], ["H", 0.6667, 0.1667, 0.2559], ["H", 0.8333, 0.5, 0.2559], ["H", 0.0, 0.8333, 0.2559], ["H", 0.0, 0.3333, 0.2559], ["O", 0.5407, 0.8065, 0.8462], ["Al", 0.6316, 0.8106, 0.8147], ["Y", 0.5203, 0.6588, 0.8837], ["O", 0.3024, 0.6025, 0.7816], ["Al", 0.9721, 0.22, 0.9432], ["O", 0.2066, 0.6667, 0.9186], ["O", 0.5138, 0.5021, 0.9643], ["Al", 0.1276, 0.5955, 0.7832], ["O", 0.3607, 0.688, 0.6327], ["O", 0.1835, 0.6378, 0.6838], ["O", 0.1501, 0.0539, 0.8741], ["O", 0.0279, 0.987, 0.7522], ["Al", 0.4978, 0.4659, 0.8236], ["O", 0.2112, 0.8589, 0.9623], ["Y", 0.1932, 0.0276, 0.9313], ["O", 0.6932, 0.0722, 0.6873], ["O", 0.8498, 0.511, 0.8234], ["Al", 0.7385, 0.536, 0.7995], ["Y", 0.0204, 0.314, 0.7333], ["O", 0.8202, 0.1516, 0.6303], ["O", 0.139, 0.0465, 0.8039], ["O", 0.2828, 0.4953, 0.8843], ["Al", 0.7039, 0.1569, 0.7208], ["Y", 0.2201, 0.9689, 0.8374], ["O", 0.0757, 0.9897, 0.688], ["O", 0.0278, 0.8156, 0.9044], ["Y", 0.57, 0.8806, 0.6606], ["Al", 0.446, 0.736, 0.7593], ["O", 0.655, 0.3193, 0.6303], ["O", 0.3442, 0.1673, 0.7593], ["O", 0.8095, 0.1125, 0.7452], ["Al", 0.361, 0.8341, 0.939], ["O", 0.5373, 0.232, 0.6799], ["O", 0.3114, 0.3814, 0.8193], ["O", 0.8261, 0.7817, 0.7094], ["O", 0.0671, 0.2986, 0.6878], ["Y", 0.3178, 0.5187, 0.6654], ["O", 0.1139, 0.7244, 0.8038], ["O", 0.728, 0.1297, 0.8652], ["O", 0.2029, 0.7803, 0.8602], ["O", 0.0027, 0.4933, 0.633], ["Al", 0.0649, 0.6462, 0.657], ["O", 0.0144, 0.508, 0.8629], ["O", 0.9036, 0.6048, 0.6764], ["O", 0.7992, 0.6414, 0.6298], ["O", 0.1653, 0.2907, 0.7649], ["O", 0.5695, 0.3789, 0.8011], ["Al", 0.0253, 0.6506, 0.8396], ["Al", 0.8593, 0.0932, 0.8802], ["O", 0.5483, 0.6668, 0.7459], ["Al", 0.9708, 0.8838, 0.8754], ["O", 0.3721, 0.2662, 0.9151], ["O", 0.0196, 0.2546, 0.8671], ["Al", 0.6356, 0.6671, 0.7153], ["Al", 0.1765, 0.132, 0.7703], ["Y", 0.2868, 0.3003, 0.8738], ["O", 0.5325, 0.8694, 0.9151], ["O", 0.0802, 0.5524, 0.7448], ["Y", 0.9393, 0.8475, 0.7936], ["Y", 0.6266, 0.4732, 0.6621], ["O", 0.3379, 0.179, 0.9665], ["Al", 0.0107, 0.8962, 0.7202], ["Al", 0.7393, 0.0396, 0.7799], ["O", 0.8165, 0.1509, 0.9661], ["Al", 0.1951, 0.7064, 0.7201], ["O", 0.6994, 0.8411, 0.6313], ["Al", 0.1656, 0.776, 0.8973], ["Al", 0.4782, 0.328, 0.947], ["O", 0.6306, 0.3273, 0.9628], ["Al", 0.4995, 0.1625, 0.6457], ["Y", 0.8812, 0.2943, 0.6652], ["O", 0.1757, 0.3458, 0.6316], ["O", 0.4973, 0.0081, 0.6316], ["Y", 0.172, 0.1794, 0.6619], ["O", 0.7279, 0.178, 0.7977], ["O", 0.8341, 0.6306, 0.7691], ["O", 0.0801, 0.7786, 0.7234], ["O", 0.0113, 0.0089, 0.6307], ["O", 0.6724, 0.8305, 0.964], ["O", 0.006, 0.508, 0.9659], ["Al", 0.2164, 0.4166, 0.7939], ["O", 0.8358, 0.9246, 0.8718], ["O", 0.0209, 0.0387, 0.9615], ["Y", 0.8686, 0.5621, 0.7248], ["O", 0.0542, 0.4209, 0.8004], ["O", 0.5066, 0.465, 0.8607], ["O", 0.5147, 0.9781, 0.9627], ["O", 0.6397, 0.4995, 0.7122], ["O", 0.0408, 0.3755, 0.92], ["O", 0.3282, 0.9388, 0.9096], ["Y", 0.5153, 0.1588, 0.7881], ["Y", 0.4589, 0.2759, 0.7202], ["O", 0.3671, 0.7927, 0.7334], ["O", 0.3613, 0.353, 0.6852], ["O", 0.4857, 0.4948, 0.6313], ["O", 0.1261, 0.7999, 0.634], ["O", 0.8405, 0.0825, 0.9188], ["O", 0.8435, 0.3408, 0.7121], ["O", 0.3228, 0.6657, 0.9637], ["O", 0.5533, 0.6806, 0.6824], ["O", 0.8246, 0.6748, 0.9647], ["O", 0.141, 0.3436, 0.9643], ["Al", 0.676, 0.6694, 0.9492], ["O", 0.4459, 0.0669, 0.8325], ["Y", 0.8675, 0.313, 0.8342], ["Y", 0.5038, 0.9674, 0.8695], ["Al", 0.0963, 0.4328, 0.8841], ["O", 0.6533, 0.6473, 0.9135], ["O", 0.8072, 0.9483, 0.8019], ["O", 0.9724, 0.7929, 0.8422], ["Y", 0.8948, 0.8239, 0.6593], ["Al", 0.1487, 0.5249, 0.945], ["O", 0.5814, 0.1795, 0.7411], ["Al", 0.6744, 0.9792, 0.9418], ["O", 0.344, 0.1628, 0.6315], ["O", 0.6455, 0.6456, 0.8118], ["O", 0.5611, 0.8757, 0.7842]]}, "definitions": "The barrier for holes is the channel's valence edge less the insulator's, and that for electrons is the insulator's conduction edge less the channel's. By our own rule, the glass's valence edge passes over one filled level for every 20 anions, which in oxides usually puts it 0.2 to 0.7 eV under the highest, and with nitrogen can put it further. Its conduction edge passes over up to as many empty levels that are spread over fewer than ten atoms.", "run_times": ["r²SCAN and HSE06 on the channel's crystal (8 atoms): 8 s on 16 vCPUs (Intel Xeon).", "melt, quench and vibrations of the glass with PET-MAD, 6 runs (110 atoms): 780 to 2,327 s each on 4 vCPUs (AMD EPYC, Intel Xeon).", "r²SCAN relaxation of the glass in the DFT code, 6 runs (110 atoms): 88 to 298 s each on 16 vCPUs (AMD EPYC, Intel Xeon).", "levels of the glass in the DFT code, once with HSE06 and twice with dielectric-dependent PBE0, 6 runs (110 atoms): 151 to 569 s each on 16 vCPUs (AMD EPYC).", "melt and quench of the insulator on the channel with PET-MAD, 10 runs (285 atoms): 1,357 to 2,063 s each on 16 vCPUs (AMD EPYC, Intel Xeon).", "r²SCAN relaxation of the stack in the DFT code, 10 runs (381 atoms): 159 to 447 s each on 16 vCPUs (AMD EPYC, Intel Xeon)."]}